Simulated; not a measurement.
{"formula": "MgNiRh14", "space_group": "P4/mmm", "property": "magnetic ground state among collinear orders", "method": {"name": "r²SCAN", "program": "dft", "known_error": "On metals of V to Ni other than oxides and halides in our tests, it told rightly whether a magnet has a net moment or is an antiferromagnet in 82 of 96, made strong magnets' net moments 14% too large on average, and gave moments to 13 of 22 that have no magnetic order. Its competing phases and elements may have used any of our builds. Put on one zero, their energies agreed within 0.13 meV per atom in nine of ten, but about one magnetic run in fifty ended in another state."}, "notes": ["The moments are spins alone, and a site's is that within a sphere whose radius is about 0.4 of its atom's shortest bond.", "A label such as Rh1 counts that element's sites, in the structure's order.", "The polarisation is averaged over about 0.1 eV.", "Moments that are too large can reverse the polarisation's sign, as they do in iron.", "In our tests r²SCAN made most magnetic metals' net moments too large, a few by over half. A weak moment can be several times too large, and even a large one may not be real."], "caution": "Some of these results are doubtful; see the notes after them.", "values": {"magnetic_order": "ferromagnetic", "kind_of_order_is_decided_in_this_method": true, "net_moment_μB_per_formula_unit": 2.81, "magnetisation_T": 0.15, "site_moments_μB": {"Ni": 0.93, "Rh1": -0.04, "Rh2": 0.18, "Rh3": 0.17, "Rh4": 0.23, "Rh5": 0.13}, "spin_polarisation_at_fermi_level_percent": 4, "list_of_orders": [{"order": "parallel spins", "energy_meV_per_magnetic_atom": 0}, {"order": "spins opposed in half of the Ni–Ni pairs at 5.37 Å and none at 7.60 Å", "energy_meV_per_magnetic_atom": 18.0}, {"order": "spins opposed in none of the Ni–Ni pairs at 5.37 Å and all at 7.60 Å", "energy_meV_per_magnetic_atom": 21}, {"order": "spins opposed in 1/4 of the Ni–Ni pairs at 5.37 Å and none at 7.60 Å", "energy_meV_per_magnetic_atom": 25}, {"order": "spins opposed in all of the Ni–Ni pairs at 5.37 Å and none at 7.60 Å", "energy_meV_per_magnetic_atom": 26}]}, "structure": {"cell": {"a": 5.366, "c": 7.6}, "sites": [["Mg", "1a", 0, 0, 0], ["Ni", "1c", 0.5, 0.5, 0], ["Rh", "1b", 0, 0, 0.5], ["Rh", "1d", 0.5, 0.5, 0.5], ["Rh", "2e", 0, 0.5, 0.5], ["Rh", "2f", 0, 0.5, 0], ["Rh", "8r", 0.253, 0.253, 0.2515]], "relaxed_in": "r²SCAN", "starting_structure": "a calculated one from the Alexandria database"}, "ground_state": {"method": "r²SCAN", "program": "dft", "energy_above_hull_meV_per_atom": 38}, "notes_on_the_results": {"notes": ["By their coarse meshes of k-points, the list's energies can be several meV off.", "This is the lowest state found from eight collinear starts. The list's distances and energies, per Ni, are from rougher runs with fewer k-points, on the structure relaxed from parallel spins. With the two compared states relaxed and with the full k-points, the best other state lies 10.8 meV per Ni higher. The list leaves out further states, from +37 up."]}}